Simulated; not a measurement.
{"formula": "SrIr3Ge2", "space_group": "P6/mmm", "property": "Bader charges", "method": {"name": "r²SCAN, with Bader's analysis of the density", "program": "our DFT code", "known_error": "In our tests on over 100 crystals, our DFT code's and VASP's mean charges of an element differed by 0.01 e in the median, and by about 0.3 e at most, in perchlorates, where our DFT code's match a calculation with all the electrons."}, "notes": ["A Bader charge is not an oxidation state: in a salt it's usually smaller, and in an alloy it also counts how the atoms share the space.", "Our own script averages the atoms' charges, and gives any maximum of the density on a bond between two like atoms of a non-metal or metalloid to those atoms.", "Electrons between the atoms, as in an electride, count as an atom's unless the density has a maximum there.", "The values leave out spin–orbit coupling."], "structure": {"cell": {"a": 5.711, "c": 3.767}, "sites": [["Sr", "1a", 0, 0, 0], ["Ir", "3g", 0.5, 0, 0.5], ["Ge", "2c", "1/3", "2/3", 0]], "relaxed_in": "r²SCAN", "starting_structure": "a calculated one from the Alexandria database"}, "values": {"mean_charges_e": {"Sr": 1.44, "Ir": -0.75, "Ge": 0.41}, "mean_basin_volumes_Å3": {"Sr": 17.1, "Ir": 20.9, "Ge": 13.3}}, "ground_state": {"method": "r²SCAN", "program": "our DFT code", "energy_above_hull_meV_per_atom": 45, "magnetic_order": "none"}, "run_times": {"this_property": ["Our DFT code, r²SCAN single point with Bader charges (6 atoms, 1,053 k-points): 18 s on 4 vCPUs (AMD EPYC)."]}}